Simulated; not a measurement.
{"formula": "PbUO2(SeO3)2", "space_group": "Pmc2_1", "property": "point defect", "of": {"defect": "O vacancy", "site": ["O", "4c", 0.3518, 0.3509, 0.6135]}, "method": {"name": "HSE06 supercell at one k-point, with the atoms held where r²SCAN left them after a search in PBEsol, and corrected for its size", "program": "VASP 6.6.1, with our DFT code for the band gap and the permittivities, and pydefect 0.10.1 for the correction", "known_error": "Seven anion vacancies' levels were 0.5 eV from measured ones on average."}, "notes": ["Only the nearest neighbours are listed, so longer bonds may be left out.", "In such a compound of Pb, HSE06's gap may be too wide as well as too narrow, and the levels' depths err with it.", "The remaining notes are on the crystal's structure and ground state.", "Where empty 5f levels set the gap, that in r²SCAN can be far narrower than a hybrid functional's, and we haven't tested it against measurement.", "With spin–orbit coupling a gap in r²SCAN is usually too narrow, so it needn't be nearer the real one than the gap without."], "caution": "The crystal's structure or ground state is in some doubt; see the notes after the results.", "structure": {"cell": {"a": 11.955, "b": 5.922, "c": 11.464}, "sites": [["Pb", "2a", 0, 0.0082, 0], ["Pb", "2b", 0.5, 0.4377, 0.2003], ["U", "4c", 0.2481, 0.5039, 0.4454], ["Se", "2a", 0, 0.3531, 0.2516], ["Se", "2b", 0.5, 0.1043, 0.9326], ["Se", "4c", 0.2677, 0.1391, 0.669], ["O", "2a", 0, 0.0893, 0.1995], ["O", "2b", 0.5, 0.1993, 0.7948], ["O", "4c", 0.1073, 0.3318, 0.3503], ["O", "4c", 0.1529, 0.3249, 0.0313], ["O", "4c", 0.1652, 0.1975, 0.5692], ["O", "4c", 0.2197, 0.2508, 0.7951], ["O", "4c", 0.3463, 0.3406, 0.3589], ["O", "4c", 0.3518, 0.3509, 0.6135], ["O", "4c", 0.3902, 0.245, 0.9969]], "relaxed_in": "r²SCAN", "starting_structure": "a measured one from the Crystallography Open Database"}, "values": {"host_band_gap_eV": 3.55, "stable_charges": [2, 0], "further_charges_may_be_stable": true, "transition_levels": [{"charges": "+2/0", "above_valence_band_eV": 2.01, "below_conduction_band_eV": 1.54}]}, "ground_state": {"method": "r²SCAN", "program": "our DFT code", "energy_above_hull_meV_per_atom": 0, "magnetic_order": "none"}, "notes_on_the_results": {"notes": ["Charges from +2 to 0 were calculated, in a supercell of 96 atoms whose images lie 11.8 Å apart. There, at one mean-value k-point, away from Γ, VASP relaxed eight defect structures with PBEsol, and then, with r²SCAN, the best at each charge that the defect held. A relaxation stops, often at its first step in the second functional, once it is predicted to gain under 4 meV more in the first or 8 meV in the second, and that gain is counted. One that runs out of steps may have up to 50 meV left. The size correction (after Kumagai and Oba) uses a static permittivity of 8.1 to 18.6 by axis. Of two sites it is on the one that is lowest at a charge of +2, by 0.40 eV in PBEsol. Its other charges were started only there, and on another site its levels may differ. Of the nine sites that O has, only three were calculated.", "VASP then ran HSE06 on three of the defect's structures and on the perfect cell, with the atoms held. Those are the states that were stable in r²SCAN or might become so, and the hybrid hasn't tested any other charge. The valence-band top is the perfect cell's highest level, moved by r²SCAN's step from its k-point to the true top, and the gap of 3.5 eV is HSE06's by our DFT code. These values leave out spin–orbit coupling, which narrows the ground state's gap by 0.19 eV.", "As the Fermi level rises through the gap, the defect's charge goes from +2 to 0. (+2/0) lies 2.01 eV above the valence-band top and 1.54 eV below the conduction-band bottom. It takes more than one electron at once, but there the charge +1 lies 0.02 eV higher, so near that a negative U isn't shown. No negative state was found to be stable in the gap.", "Counting from the valence-band top, the study from r²SCAN's energies, in the same gap, has (+2/0) at 1.88 eV.", "At a charge of +2, one Se atom nearby moves 1.2 Å away from the site, and then has 3 O at 1.67 to 1.91 Å. At a charge of 0, its nearest Se (at first 1.73 Å away) moves about 0.35 Å inwards.", "It didn't settle on every site, so a lower one may have been missed. Much of the conduction-band bottom lies on U, whose 5f levels r²SCAN misplaces, so the defect's levels are less sure than usual. No run was made at a negative charge, since the search stops where PBEsol shows no level of the defect's own for more electrons, so such a state isn't ruled out.", "The remaining notes are on the crystal's structure and ground state.", "The ground state's band edges weren't searched for again with spin–orbit coupling, so its gap with that may be too wide."]}, "run_times": {"this_property": ["Our DFT code, r²SCAN single point (48 atoms, 12 k-points): 48 s on 4 vCPUs (AMD EPYC).", "Our DFT code, HSE06 single point (48 atoms, 8 k-points): 4.3 min on 32 vCPUs (AMD EPYC).", "Our DFT code, r²SCAN single point with band energies (48 atoms, 45 k-points, bands at 4 k-points): 28 s on 16 vCPUs (AMD EPYC).", "Our DFT code, r²SCAN DFPT Γ-point phonons, permittivity and Born charges with their ground state (48 atoms, 24 k-points, 96-point k-mesh for the field's response in a reduced basis): 5.6 h on 16 vCPUs (AMD EPYC).", "pydefect, finite-size charge corrections, 10 runs: 2 to 4 s each on 4 vCPUs, summing to 28 s.", "Its runs, timed or not, include those on the perfect crystal, and the semilocal search for the defect's structures."]}}